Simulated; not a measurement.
{"formula": "W11MoO36", "space_group": "Pmmm", "property": "phonon spectrum", "method": {"name": "harmonic phonons by finite displacements in r²SCAN", "program": "Our DFT code for the forces and phonopy 4.13 for the interpolation, with our own scripts for the force constants and sums", "known_error": "In our tests of r²SCAN, 11 of 136 crystals with a measured structure had an imaginary mode, and in 7 crystals whose lowest mode was at 20i to 73i cm⁻¹, VASP's lay within 9 cm⁻¹ of it."}, "notes": ["The force constants are from frozen waves at 8 distinct wavevectors, on a superlattice that is at least 7 Å across.", "The LO–TO splitting is from Born charges and ε∞ found by perturbation theory in our DFT code with r²SCAN.", "The zone's boundary is listed only where a wave doubles the cell.", "But for a few atoms, the crystal's cell is nearly 4 copies of a smaller one.", "The smaller cell's bands and phonon branches are folded into this one's zone, so a gap may be direct, or a state or mode lie at Γ, only by that folding.", "The dispersion's lines are in the reciprocal axes of the conventional cell, and run from Γ up to the wave that doubles the primitive cell. A point with * is interpolated, which is least sure for the lowest branches, and can make a real mode imaginary. At ζ = 0 the longitudinal modes have their shift for that direction. On a superlattice under 10 Å across, a low mode with * can be off by half or more, as one was in our test of HfVGe. Only the lowest and the highest modes are listed, and … stands for the rest.", "A negative frequency is an imaginary one.", "Wavevectors q are in the reciprocal axes of the conventional cell.", "The values leave out spin–orbit coupling."], "caution": "Some of these results are doubtful; see the notes after them.", "structure": {"cell": {"a": 3.796, "b": 7.382, "c": 25.565}, "sites": [["W", "1a", 0, 0, 0], ["W", "2r", 0, 0.5, 0.2501], ["W", "4u", 0, 0.2501, 0.3751], ["W", "4u", 0, 0.25, 0.125], ["Mo", "1c", 0, 0, 0.5], ["O", "1b", 0.5, 0, 0], ["O", "1d", 0.5, 0, 0.5], ["O", "2q", 0, 0, 0.1429], ["O", "2q", 0, 0, 0.3572], ["O", "2r", 0, 0.5, 0.1071], ["O", "2r", 0, 0.5, 0.3931], ["O", "2t", 0.5, 0.5, 0.2501], ["O", "4u", 0, 0.1779, 0.4464], ["O", "4u", 0, 0.1787, 0.0536], ["O", "4u", 0, 0.3214, 0.1965], ["O", "4u", 0, 0.3212, 0.3036], ["O", "4v", 0.5, 0.2501, 0.3752], ["O", "4v", 0.5, 0.25, 0.125]], "relaxed_in": "r²SCAN", "starting_structure": "a calculated one from the Materials Project"}, "values": {"has_imaginary_modes": true, "most_imaginary_frequency_cm-1": -403, "most_imaginary_at": "Γ", "highest_frequency_cm-1": 1043, "optical_frequencies_at_gamma_cm-1": [-403, -300, -284, -264, -253, -253, -253, -226, -226, -223, -192, -180, -173, -169, -168, -160, -159, -153, -70, -63, 34, 40, 42, 63, 63, 64, 92, 96, 99, 135, 138, 144, 145, 147, 149, 151, 152, 153, 156, 180, 181, 182, 184, 184, 184, 186, 191, 199, 217, 219, 226, 229, 238, 263, 280, 288, 295, 295, 296, 296, 296, 300, 300, 301, 308, 311, 311, 314, 317, 318, 328, 329, 329, 330, 333, 333, 336, 337, 337, 340, 341, 342, 352, 354, 361, 366, 372, 375, 392, 393, 403, 406, 408, 416, 419, 423, 426, 434, 462, 469, 470, 470, 483, 489, 491, 495, 508, 509, 509, 511, 512, 521, 533, 541, 549, 550, 553, 556, 558, 561, 564, 568, 573, 575, 579, 611, 649, 657, 668, 673, 904, 907, 928, 945, 972, 979, 983, 985, 985, 986, 987], "frequencies_at_zone_boundary_cm-1": {"q = (0, 0, 1/2)": [-403, -301, -279, -263, -247, -241, -236, -224, -223, -180, -179, -173, -168, -165, -164, -155, -154, -154, 20, 21, 27, 30, 30, 31, 50, 52, 57, 58, 97, 101, 112, 122, 130, 133, 147, 152, 154, 156, 156, 160, 160, 165, 183, 183, 184, 185, 191, 199, 206, 206, 220, 221, 222, 229, 230, 237, 289, 290, 292, 293, 293, 293, 298, 298, 299, 300, 302, 304, 317, 318, 320, 320, 328, 328, 329, 330, 336, 336, 336, 337, 338, 338, 338, 339, 350, 351, 354, 361, 367, 370, 376, 395, 398, 399, 410, 410, 414, 426, 429, 431, 462, 469, 470, 470, 470, 484, 487, 493, 494, 508, 508, 510, 510, 512, 523, 533, 542, 546, 553, 558, 559, 559, 562, 563, 569, 572, 591, 606, 650, 657, 667, 673, 890, 899, 920, 921, 947, 971, 980, 983, 985, 985, 986, 987], "q = (0, 1/2, 0)": [-400, -254, -251, -248, -247, -242, -192, -191, -186, -184, -183, -153, -153, -152, -90, -78, 36, 36, 64, 66, 74, 75, 77, 79, 101, 102, 134, 134, 135, 136, 146, 149, 150, 152, 155, 157, 157, 162, 170, 171, 183, 183, 191, 194, 206, 211, 212, 215, 217, 218, 219, 225, 227, 234, 269, 269, 277, 278, 280, 280, 284, 287, 289, 289, 295, 295, 298, 302, 302, 302, 303, 307, 310, 311, 311, 312, 312, 312, 323, 324, 327, 328, 335, 336, 355, 355, 356, 356, 363, 366, 366, 370, 372, 388, 390, 397, 435, 435, 443, 443, 460, 463, 467, 469, 469, 485, 486, 486, 503, 511, 511, 511, 528, 538, 538, 538, 538, 539, 544, 550, 552, 557, 558, 558, 602, 614, 621, 623, 624, 653, 653, 653, 916, 926, 930, 931, 959, 961, 965, 966, 969, 985, 987, 988], "q = (0, 1/2, 1/2)": [-400, -251, -251, -250, -214, -196, -191, -188, -187, -187, -183, -177, -168, -153, -153, -153, 55, 55, 56, 60, 68, 69, 70, 75, 117, 117, 119, 121, 146, 146, 147, 147, 149, 150, 150, 151, 155, 155, 160, 163, 186, 187, 188, 191, 213, 216, 217, 217, 223, 224, 224, 234, 248, 249, 250, 250, 277, 279, 279, 280, 286, 288, 288, 289, 298, 301, 301, 302, 302, 302, 302, 303, 303, 308, 308, 309, 320, 320, 322, 322, 330, 330, 332, 332, 355, 355, 356, 356, 365, 366, 366, 375, 380, 381, 382, 398, 438, 439, 439, 440, 460, 464, 468, 468, 469, 486, 486, 486, 503, 511, 511, 511, 529, 538, 538, 538, 538, 544, 544, 546, 549, 557, 558, 558, 605, 617, 619, 620, 626, 653, 653, 653, 916, 926, 929, 931, 961, 962, 963, 964, 970, 986, 986, 987], "q = (1/2, 0, 0)": [-164, -153, -132, -132, -130, -128, -90, -82, -55, -37, -37, -34, -12, -12, 55, 66, 76, 77, 80, 82, 92, 105, 108, 124, 129, 150, 150, 153, 157, 164, 164, 165, 166, 209, 222, 223, 223, 225, 244, 246, 248, 249, 249, 251, 254, 266, 279, 293, 303, 306, 308, 309, 310, 310, 314, 315, 317, 319, 330, 330, 332, 333, 334, 334, 334, 335, 335, 337, 338, 342, 344, 350, 351, 354, 354, 356, 358, 360, 374, 377, 378, 386, 401, 405, 413, 414, 416, 418, 420, 420, 430, 430, 434, 441, 443, 446, 446, 448, 451, 451, 452, 455, 457, 458, 460, 463, 464, 477, 478, 486, 487, 490, 496, 501, 506, 512, 512, 513, 514, 520, 522, 522, 529, 537, 538, 550, 551, 554, 578, 584, 589, 590, 966, 997, 1000, 1010, 1010, 1031, 1037, 1041, 1041, 1042, 1043, 1043], "q = (1/2, 1/2, 0)": [-162, -150, -95, -87, -41, -35, -35, -34, 70, 71, 84, 85, 97, 104, 128, 128, 129, 135, 154, 154, 154, 156, 156, 156, 158, 160, 160, 161, 161, 163, 163, 166, 167, 168, 184, 197, 202, 207, 222, 223, 223, 226, 248, 253, 256, 258, 258, 264, 266, 287, 292, 297, 297, 306, 306, 306, 309, 310, 311, 311, 311, 315, 315, 317, 322, 323, 330, 333, 333, 343, 348, 350, 359, 377, 378, 379, 379, 396, 411, 412, 413, 413, 414, 421, 423, 425, 426, 426, 429, 433, 434, 435, 436, 436, 437, 438, 441, 443, 443, 446, 450, 452, 453, 456, 456, 461, 461, 463, 464, 464, 480, 483, 488, 497, 517, 521, 526, 535, 544, 546, 550, 551, 557, 557, 561, 564, 567, 567, 568, 587, 588, 588, 967, 1009, 1010, 1010, 1026, 1026, 1027, 1027, 1029, 1042, 1043, 1043], "q = (1/2, 1/2, 1/2)": [-157, -142, -119, -115, 23, 24, 25, 25, 75, 76, 79, 89, 120, 120, 121, 121, 124, 129, 129, 129, 155, 157, 157, 159, 160, 160, 160, 161, 161, 161, 161, 168, 184, 194, 195, 195, 196, 199, 202, 204, 241, 242, 242, 248, 258, 258, 259, 269, 269, 276, 279, 304, 305, 306, 306, 307, 307, 310, 310, 312, 312, 312, 313, 319, 320, 326, 327, 328, 334, 345, 349, 357, 368, 368, 369, 372, 388, 404, 405, 406, 412, 416, 416, 421, 424, 425, 425, 426, 426, 434, 434, 435, 435, 439, 439, 440, 441, 442, 442, 443, 451, 452, 454, 455, 456, 461, 461, 463, 464, 465, 480, 484, 487, 499, 517, 517, 528, 536, 543, 547, 551, 553, 555, 556, 563, 564, 565, 566, 569, 588, 588, 588, 967, 1009, 1010, 1010, 1026, 1026, 1027, 1027, 1029, 1042, 1043, 1043], "q = (1/2, 0, 1/2)": [-150, -137, -136, -131, -130, -127, -114, -106, -46, -44, -36, -34, 28, 29, 39, 40, 45, 60, 113, 116, 120, 121, 121, 121, 121, 123, 129, 133, 136, 149, 190, 193, 193, 196, 197, 201, 239, 242, 243, 244, 248, 249, 250, 251, 252, 275, 277, 283, 296, 306, 307, 308, 313, 314, 318, 318, 320, 321, 324, 325, 329, 329, 333, 334, 334, 334, 340, 340, 343, 346, 346, 350, 351, 355, 355, 356, 358, 359, 367, 373, 374, 398, 399, 405, 407, 410, 413, 421, 423, 426, 430, 433, 435, 438, 442, 444, 447, 450, 450, 450, 452, 455, 457, 458, 461, 462, 469, 470, 483, 484, 487, 493, 494, 503, 506, 508, 512, 512, 517, 518, 520, 525, 534, 536, 537, 550, 551, 554, 576, 586, 589, 590, 966, 996, 1002, 1006, 1013, 1031, 1037, 1041, 1041, 1042, 1043, 1043]}, "dispersion_cm-1": {"(ζ, 0, 0)": {"ζ = 0": [-374, -284, -264, -258, -253, -253, -226, -226, -223, -192, -180, -173, -169, -168, -160, "…", 983, 985, 985, 987, 987], "ζ = 1/4*": [-204, -192, -166, -166, -161, -147, -144, -94, -79, -70, 65, 67, 82, 94, 95, "…", 1001, 1002, 1002, 1003, 1004], "ζ = 1/2": [-164, -153, -132, -132, -130, -128, -90, -82, -55, -37, -37, -34, -12, -12, 55, 66, "…", 1037, 1041, 1041, 1042, 1043, 1043]}, "(0, ζ, 0)": {"ζ = 0": [-403, -300, -284, -264, -253, -253, -226, -226, -223, -193, -180, -173, -169, -168, -160, -159, "…", 983, 985, 985, 987, 987], "ζ = 1/4*": [-401, -283, -270, -240, -231, -222, -199, -199, -191, -179, -172, -169, -158, -156, -151, "…", 979, 983, 988, 992, 993], "ζ = 1/2": [-399, -254, -251, -248, -247, -242, -192, -191, -186, -184, -183, -153, -153, -152, -90, "…", 966, 969, 985, 987, 988]}, "(0, 0, ζ)": {"ζ = 0": [-403, -300, -284, -253, -253, -253, -226, -226, -223, -192, -180, -173, -169, -168, -160, "…", 983, 985, 985, 987, 987], "ζ = 1/4*": [-402, -300, -282, -259, -249, -248, -230, -224, -223, -188, -179, -173, -169, -167, -162, "…", 983, 985, 985, 986, 987], "ζ = 1/2": [-402, -301, -279, -263, -247, -241, -236, -224, -223, -180, -179, -173, -168, -165, -165, "…", 983, 985, 985, 986, 987]}}, "density_of_states": {"bin_width_cm-1": 100, "percent_of_modes": [5, 17, 14, 18, 16, 13, 2, 0, 0, 6, 3], "percent_imaginary": 7.3}, "mean_frequency_cm-1": null, "zero_point_energy_meV_per_atom": null, "vibrational_entropy_J_per_K_mol_atoms": null, "isochoric_heat_capacity_J_per_K_mol_atoms": null}, "ground_state": {"method": "r²SCAN", "program": "our DFT code", "energy_above_hull_meV_per_atom": 53, "magnetic_order": "none"}, "notes_on_the_results": {"notes": ["There are imaginary modes at 8 of the 8 wavevectors that were calculated. The lowest calculated mode is 403i cm⁻¹ at Γ. It has 57% of its kinetic energy on O and 42% on Mo, and moves the atoms mostly along a. O moves furthest. So the crystal would distort at 0 K.", "The optical frequencies at Γ are without the shift of the longitudinal modes, which takes none above the highest.", "The sums over the modes don't count as values, since they need every mode to be real. With every imaginary mode, which is 7.3% of all, taken as a real one of the same size, the sums over the zone give a mean frequency of 373 cm⁻¹, a zero-point energy of 69.3 meV per atom, and at 298 K an entropy of 19.5 and a heat capacity of 18.8 J/(K·mol of atoms). The lowest gap in the spectrum runs from 673 to 889 cm⁻¹.", "The remaining notes are on the crystal's structure and ground state.", "At its size, the gap in r²SCAN is typically 20 to 40% too narrow, by our tests, and can be under half the real one."]}, "run_times": {"this_property": ["Our DFT code, r²SCAN single point, 214 runs: from 54 s (48 atoms, 128 k-points) to 4.1 min (96 atoms, 64 k-points) on 16 vCPUs (AMD EPYC), summing to 10 h.", "Our DFT code, r²SCAN DFPT permittivity and Born charges with their ground state (48 atoms, 24 k-points, 100-point k-mesh for the density and further k-points of its own for the field's response): 11 min on 16 vCPUs (AMD EPYC).", "phonopy, phonon spectrum and thermal properties from given force constants (48 atoms): 10 s on 4 vCPUs (AMD EPYC).", "phonopy, phonon density of states from given force constants (48 atoms): 3 s on 4 vCPUs (AMD EPYC).", "phonopy, phonon dispersion from given force constants (48 atoms): 2 s on 4 vCPUs (AMD EPYC).", "Together these used 167 vCPU-hours."]}}